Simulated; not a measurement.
{"formula": "NdN", "space_group": "Fm-3m", "property": "the f ion's valence, multiplet and levels, and the gap that they leave", "method": {"name": "the Hubbard-I limit, starting from the crystal as relaxed in r²SCAN", "program": "Elk 10.2.4; Quantum ESPRESSO 7.5 for the free ion's tabulated level and orbital", "run_in": "PBEsol", "as_run": ["Hubbard-I limit, from all-electron PBEsol without spin in Elk, with Nd's 4f electrons held in its core. The model omits their mixing with the bands, and their crystal field. The count is changed on every Nd at once, so a dilute one's levels may differ."], "by_quantity": ["band gap: PBEsol with Hubbard-I f levels", "effective moment of the f ion: the free ion's multiplets, at 300 K", "position of the lowest empty 4f level, valence of the f ion: Hubbard-I limit"], "in_general": "All-electron PBEsol holds the f electrons in the core. Half an electron more or fewer gives the energy to gain or lose one. The free ion's multiplets are added, scaled to the lanthanides' measured spectra and ionisation energies (NIST). Mixing, crystal field and relaxation are left out. The loss energy is within 0.4 eV of EuO's and Ce₂O₃'s measured gaps, the gain energy 1 eV under Eu₂O₃'s (arXiv:1203.6771, cond-mat/0503667). Elk gives the crystal's levels, Quantum ESPRESSO the free ion's level and orbital, and TRIQS its multiplets. Our own scripts integrate the orbital's repulsion, add these up and choose the valence.", "caveats": ["The f level, and any gap that it sets, moves by about 0.3 eV with the size of the sphere in which the f electrons are held.", "Our PAW files hold the 4f electrons of Nd in the core, as those of a trivalent ion, so its 4f moments and levels are left out unless a method treats that shell by name."]}, "notes": ["Hubbard-I limit, from all-electron PBEsol without spin in Elk, with Nd's 4f electrons held in its core. The model omits their mixing with the bands, and their crystal field. The count is changed on every Nd at once, so a dilute one's levels may differ."], "values": {"f_ion's_valence_in_the_Hubbard-I_limit": 3, "energy_to_lift_an_f_electron_into_the_empty_bands_in_the_Hubbard-I_limit_in_eV": 4.7, "energy_to_bring_an_electron_from_the_filled_bands_into_the_f_shell_in_the_Hubbard-I_limit_in_eV": 4.3, "gap_in_the_Hubbard-I_limit_where_it_is_zero_or_a_4f_level_sets_it_in_eV": 0, "PBEsol_gap_of_the_bands_other_than_f_at_the_valence_in_the_Hubbard-I_limit_in_eV": 0, "free_f_ion's_effective_moment_at_300_K_in_μB": 3.7}, "structure": {"cell": {"a": 5.156}, "sites": [["Nd", "4a", 0, 0, 0], ["N", "4b", 0.5, 0.5, 0.5]], "relaxed_in": "r²SCAN", "starting_structure": "a measured one from the Crystallography Open Database"}, "notes_on_the_results": {"notes": ["Nd is trivalent here, with three 4f electrons. For each Nd, it would cost 4.7 eV to lift one into the empty bands and 4.3 eV to bring one in from the filled bands.", "With trivalent Nd, the other bands are metallic in PBEsol, and the 4f levels lie those distances below and above the Fermi level.", "Before rounding, the two costs add up to 9.0 eV. Of that, +0.8 eV comes from Hund's rules and spin–orbit coupling. The other 8.2 eV is mostly the screened repulsion U between evenly spread 4f electrons, and partly the Fermi level's shift as the other bands fill or empty.", "The free ion's ground multiplet is ⁴I9/2, with g = 0.73 and a saturated moment of 3.3 μB, and the next lies 236 meV higher. Its effective moment at 300 K is 3.7 μB.", "Leaving the ion in an excited multiplet gives further strong peaks, which cost up to 1.9 eV more in inverse photoemission (for the strongest peak)."]}, "run_times": {"this_calculation": ["Elk, PBEsol all-electron ground state with f electrons in the core, 3 runs (2 atoms): 15 to 16 s each on 4 vCPUs (AMD EPYC), summing to 46 s."]}}